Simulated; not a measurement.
{"formula": "KLi3Fe(C2O4)3", "space_group": "C2/c", "property": "lattice thermal conductivity", "of": {"temperature_K": 300}, "method": {"name": "the phonons' Boltzmann equation with three-phonon, four-phonon and isotope scattering but none by spins, and wave-like tunnelling between branches, on forces from r²SCAN+U", "program": "The DFT code, phono3py 4.13 and FourPhonon 1.3, with our own scripts for the force constants", "known_error": "In our tests near 300 K, some in PBEsol, crystals that were too anharmonic for this method or had imaginary modes came out at 0.3 to 4 times the measured value."}, "notes": ["The crystal is taken as perfectly ordered, and any mixing of its elements on one kind of site, as in a solid solution, would usually lower the conductivity, and greatly if their masses differ widely.", "The forces are those of the ferromagnetic state that was calculated, at 0 K. Heat that the spins carry is left out, and so is their scattering of phonons. That scattering would lower the lattice's part, above all where the spins are disordered. In our test at 300 K, MnF₂, MnO and MnTe, and NiO and Fe₂O₃ with a U, came out at 0.7 to 1.4 times their measured conductivities, but Cr₂O₃ at 3.4 times.", "An element's sites are numbered in the order in which the structure lists them.", "Wavevectors q are in the reciprocal axes of the conventional cell.", "The remaining notes are on the crystal's structure and ground state.", "The crystal's structure is within 0.1 Å of space group R-3c.", "In our tests on oxides, the gap in r²SCAN with a U missed measured ones by 0.5 eV on average, and was about as often too wide as too narrow.", "r²SCAN+U can choose the wrong magnetic order, or give one to a crystal that really has none.", "With a U, an order of the d orbitals can distort a crystal far more than it really does."], "caution": "Some of these results are doubtful; see the notes after them.", "values": {"conductivity_W_per_m_K": null}, "structure": {"cell": {"a": 11.989, "b": 11.358, "c": 8.3, "beta": 94.59}, "sites": [["K", "4c", 0.25, 0.25, 0], ["Li", "4e", 0, 0.7216, 0.25], ["Li", "8f", 0.2342, 0.0144, 0.719], ["Fe", "4e", 0, 0.2506, 0.25], ["C", "8f", 0.0645, 0.4951, 0.2568], ["C", "8f", 0.0918, 0.1628, 0.5577], ["C", "8f", 0.1501, 0.0927, 0.4292], ["O", "8f", 0.0129, 0.2307, 0.5074], ["O", "8f", 0.1118, 0.3958, 0.2484], ["O", "8f", 0.1142, 0.4091, 0.7749], ["O", "8f", 0.1253, 0.1486, 0.7024], ["O", "8f", 0.1295, 0.1234, 0.283], ["O", "8f", 0.2137, 0.0107, 0.4755]], "relaxed_in": "r²SCAN+U (U = 2.5 eV on Fe)", "starting_structure": "a calculated one from the Materials Cloud three-dimensional crystals database, as copied in the data set Massive Atomic Diversity"}, "ground_state": {"method": "r²SCAN+U", "program": "dft", "energy_above_hull_meV_per_atom": 61, "magnetic_order": "ferromagnetic", "kind_of_order_is_decided_in_this_method": false}, "notes_on_the_results": {"notes": ["Those differ slightly, which adds to the error of any difference between the runs, and can by itself fail a check.", "The conductivity isn't settled, since the calculation gives its phonons a mean width of 8.1% of their frequencies, which is too wide for the method, whose limit is 8%. That width may be the method's error, since the crystal has stiff bonds, with phonons up to 1717 cm⁻¹, and where such bonds swing, as in a molecular ion, this method can overstate four-phonon scattering. Without four-phonon scattering, whose calculated rates are unsure once they are so high, the mean width would be 4.1%. The fitted force constants give no imaginary phonon.", "The solution itself came to 0.78 W/(m K), as a mean over directions. That and the figures below may be far off, and count as no values. In our tests, crystals that were too anharmonic mostly came out at 0.4 to 0.9 times their measured conductivities, but CuI at 4 times. The force constants were fitted to the forces in 70 randomly displaced supercells, with Born charges found by perturbation theory with PBEsol+U, on the crystal as relaxed in that, with a U of 3.5 eV on Fe.", "By direction, the solution came to 0.74 W/(m K) along a, 0.81 along b and 0.77 along c, and its principal values are 0.70, 0.81 and 0.82. The lowest lies 35° from a.", "The heat capacity is 2.12 MJ/(m³ K). In displacements as large as classical thermal motion's, the cubic forces are 14% of the harmonic ones. The strongest bonds set that figure, which says little of a loosely held atom. Over all the modes, most of which carry little heat, the phonons' widths are on average 8.1% of their frequencies, and would be 4.1% without four-phonon scattering. Four-phonon collisions make 25% of the scattering of those that carry the heat.", "Half of the heat is carried by phonons below 44 cm⁻¹, and nine tenths below 144, in a spectrum that reaches 1717 and whose widest gap runs from 923 to 1336. Half is carried by free paths of over 4.7 nm, in modes that hold 0.80% of the heat capacity. Half is carried by phonons that are faster than 1.9 km/s, and half by those that live longer than 2.3 ps. These medians follow whichever modes still carry the heat, so more scattering can raise them.", "By frequency, in steps of 25 cm⁻¹ from zero, the shares of the heat are 14, 44, 15, 7, 7, 5, 2, 1 and 1%, with 4% above 225. By branch, counted from the lowest at each wavevector, the first 6 carry 18, 24, 23, 1, 1 and 1%, and the other 132 together 31%.", "These are the 8 modes with the largest shares of the heat on this mesh of 90 wavevectors, each with its number of equivalent wavevectors, its frequency, speed and lifetime, and their joint share: branch 3 at q = (1/3, 0, 0), ×2, 40 cm⁻¹, 4.1 km/s, 4.0 ps, 6.0%; branch 3 at q = (0, 0, 1/5), ×2, 37 cm⁻¹, 4.1 km/s, 4.1 ps, 5.1%; branch 3 at q = (0, 1/3, 0), ×2, 46 cm⁻¹, 4.2 km/s, 2.4 ps, 4.2%; branch 2 at q = (1/3, 0, 0), ×2, 21 cm⁻¹, 2.3 km/s, 6.3 ps, 3.0%; branch 3 at q = (1/3, 0, −1/5), ×2, 52 cm⁻¹, 3.4 km/s, 3.5 ps, 3.0%; branch 1 at q = (1/3, 1/3, 0), ×4, 29 cm⁻¹, 2.0 km/s, 4.3 ps, 2.8%; branch 2 at q = (0, 1/3, 0), ×2, 20 cm⁻¹, 2.4 km/s, 4.8 ps, 2.6%; branch 2 at q = (0, 1/3, 1/5), ×4, 26 cm⁻¹, 2.2 km/s, 3.3 ps, 2.5%. The modes nearest Γ also stand for the longer waves that the mesh misses, so their shares, and those of the lowest frequencies, depend on the mesh. The four-phonon rates are sampled at random, so the lifetime and share of a mode that is scattered mostly that way can be far off.", "It would be 21% higher without four-phonon scattering, the same with one isotope of each element, and the same by relaxation times. Tunnelling between modes gives 56% of it, or 0.43 W/(m K), which is left out of the shares of the heat above. Our own correction for the longest sound waves, which phono3py's mesh samples poorly, gives 8% of the conductivity. In grains of 100 nm, whose walls scatter every phonon, it is 0.76 W/(m K), or 97% as much. That includes 0.43 W/(m K) of tunnelling, which was calculated again with the walls' scattering added to the modes' widths. Of the heat in those grains, tunnelling aside, half is carried below 45 cm⁻¹ and nine tenths below 146, and the lowest three branches carry 63%. With tunnelling, the conductivity within such a grain is 0.72 W/(m K) along a, 0.79 along b and 0.75 along c. Tunnelling isn't calculated again for the mean values without four-phonon scattering and with one isotope of each element, but is held at 0.43 W/(m K).", "By the fitted force constants, the lowest optical mode at Γ is 55 cm⁻¹, with 86% of its kinetic energy on K; and the lowest mode of the waves that double the cell, at q = (1/2, 1/2, 0), is 37 cm⁻¹, moving the atoms mostly along c, with 51% of its kinetic energy on O (11% on O4 and 10% on O5), 19% on Fe and 16% on C. Under 40 cm⁻¹ the fit can be off by tens of cm⁻¹, and can hide a weak instability. A mode can be low because its atoms are heavy, so these shares needn't show which atom is held most loosely.", "At 300 K its phonons are strongly damped. Heat then also shifts their frequencies, which is left out, and can change the value by a third or more. The widths and the four-phonon share may be too high, and the conductivity too low, since the crystal has stiff bonds, with phonons up to 1717 cm⁻¹, and where such bonds swing, as in a molecular ion, this method can overstate four-phonon scattering.", "A separate calculation of its harmonic spectrum, by frozen waves, found no imaginary mode at its own wavevectors.", "The remaining notes are on the crystal's structure and ground state.", "The crystal's relaxation began in space group R-3c with 46 atoms in the primitive cell, and didn't keep that symmetry.", "The magnetic order is undecided, since the lowest states are too close to rank with confidence. The spins lie 7.0 Å or more apart and hardly couple, so they would be paramagnetic at all but the lowest temperatures."]}, "run_times": {"this_property": ["Drawing of randomly displaced supercells: 8 s on 4 vCPUs (AMD EPYC).", "r²SCAN+U single point, 71 runs (spin-polarised): from 61 s (230 atoms, 1 k-point) to 12 min (230 atoms, 4 k-points) on 16 vCPUs, summing to 3.8 h.", "r²SCAN+U single point, with its SCF unconverged, 3 runs (2 k-points, spin-polarised): from 14 min (184 atoms) to 27 min (230 atoms) on 16 vCPUs (AMD EPYC), summing to 62 min.", "r²SCAN+U single point, 3 runs (2 k-points, spin-polarised): from 49 min (184 atoms) to 73 min (230 atoms) on 32 vCPUs (AMD EPYC), summing to 2.9 h.", "PBEsol+U single point, 2 runs (46 atoms, 16 k-points, spin-polarised): 16 s each on 16 vCPUs (AMD EPYC).", "PBEsol+U search for the lowest filling of the orbitals (46 atoms, 4 k-points, spin-polarised, light settings): 2.1 min on 4 vCPUs (AMD EPYC).", "PBEsol+U relaxation, 2 runs (46 atoms, spin-polarised): 34 s (75 k-points, 2 steps) and 44 s (16 k-points, 8 steps) on 16 vCPUs (AMD EPYC).", "PBEsol+U single point with band energies, 2 runs (46 atoms, 75 k-points, spin-polarised): 42 s (bands at 16 k-points) and 48 s (bands at 53 k-points) on 16 vCPUs (AMD EPYC).", "PBEsol+U DFPT permittivity and Born charges with their ground state (46 atoms, 32 k-points, 128-point k-mesh for the field's response in a reduced basis, spin-polarised): 12 min on 16 vCPUs (AMD EPYC).", "phono3py and FourPhonon, phonon Boltzmann transport with three-phonon scattering and randomly sampled four-phonon processes, after a fit of force constants to given forces (46 atoms, 90 three-phonon q-points): 20 min on 16 vCPUs (AMD EPYC).", "Together these used 180 vCPU-hours."]}}